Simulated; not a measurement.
{"property": "adsorption energy", "adsorbate": "S", "adsorbate_name": "sulfur atom", "adsorbate_formula": "S", "surface": "α-cristobalite SiO₂(101) with 4.9 single silanols per nm²", "series": ["Adsorption of single atoms on α-cristobalite SiO₂(101) with 4.9 single silanols per nm², changing the element", "Adsorption of S on hydroxylated crystalline oxides, changing the oxide", "Adsorption of S on hydroxylated SiO₂, changing its form and face", "Adsorption of S on the metals, nitrides and oxides that meet in selective deposition, changing the surface"], "definition": "The energy of the slab with one adsorbate, less those of the relaxed clean slab and the free adsorbate, so that a negative one means binding. It has no zero-point, thermal or spin–orbit term.", "method": "Plane-wave PAW DFT, with a dipole correction and Gaussian smearing of 0.01 eV, extrapolated to none. r²SCAN+rVV10 relaxed the slabs at a cutoff of 570 eV with the Γ point. rev-vdW-DF2, RPBE-D3, HSE06-D3 and ωB97M-V are self-consistent single points on those structures, at 510 eV (570 for ωB97M-V). D3 is the dftd3 library's, with zero damping for RPBE and Becke–Johnson damping for HSE06. The free adsorbate is in a box, at Γ. The DFT code's cutoffs are the middle of a smooth edge, and its single points have its search for lower electronic states. The slab's runs have no spin, and that with the adsorbate was tested for a magnetic state.", "slab": "The slab was cut from the bulk crystal, with two sheets of tetrahedra. Its lowest layers are held at the bulk's places, and their cut bonds are capped with H. Its top was annealed with the learned potential PET-MAD-S 1.6, and r²SCAN+rVV10 then chose among several forms. Its cell has 64 O, 32 Si and 16 H, and one adsorbate on one side, which is 0.61 per nm².", "search": "The learned potential PET-MAD with D3 proposed poses from 64 starts and 8 further moves, and a second search proposed other sites for a product. DFT took a few steps in 22 trials, starting with 0 or 2 unpaired electrons, and went on to relax 3. The search didn't look for reactions with the surface or for sites beneath it, which may lie lower. Starts were put in contact, so a barrier may lie between the gas and a structure here.", "known_errors": "Against 14 measured energies of small molecules on hydroxylated silica, r²SCAN+rVV10 failed our check. It missed them by 0.51 eV on average (95% of their mean), mostly binding too strongly, and changes between like cases by 0.30 eV (326%). The other methods' errors in the energies were 83% in rev-vdW-DF2, 78% in RPBE-D3, 101% in HSE06-D3 and 93% in ωB97M-V. All but one of those cases set a powder against the best site of a small patch of glass, which has deep hollows and strained Si. They leave out additions across a Si–O bond, by a rule made after the first results. On quartz, the one crystal, r²SCAN+rVV10's error was 5%. None of those adsorbates was a radical or a reactive fragment. In 76 adsorptions of molecules on silicon and, less often, its oxide and nitride, mostly weak ones, the mean differences from our values corrected to CCSD(T) were 8% (0.05 eV) for r²SCAN+rVV10, 10% for rev-vdW-DF2, 12% for ωB97M-V, 15% for RPBE-D3 and 17% for HSE06-D3. In 70 random cases, two searches that were at least as thorough as this one differed by over 0.05 eV in five (by up to 1.2 eV, or about 50%), and in a sixth only one of them found a minimum with the molecule whole. So a lower structure is missed in a few per cent or more. In 25 cases, 1.3 to 2 times the area moved the energy by 0.02 eV on average (1%), and 0.19 at most. In 27 cases on nine crystalline faces, a slab half as thick again moved it by 0.01 eV on average (1%) and 0.08 at most, but on rutile TiO₂(110) the thickness moved it by up to 0.3 eV (12%).", "adsorption_energy_eV": {"r²SCAN+rVV10": -0.81, "rev-vdW-DF2": -0.95, "RPBE-D3": -0.73, "HSE06-D3": -0.87, "ωB97M-V": -0.74}, "lower_product_from_another_start": {"about": "So in r²SCAN+rVV10 the whole adsorbate is at best metastable. The barrier to this wasn't calculated and may be high, and other products may lie lower.", "binding": "It has become HOS (with OH from the slab, bonded to the surface's Si). Within the slab 1 Si–O bond opened.", "energy_from_the_same_zero_eV": {"r²SCAN+rVV10": -1.46, "rev-vdW-DF2": -1.64, "RPBE-D3": -1.45, "HSE06-D3": -1.54, "ωB97M-V": -1.38}}, "in_r²SCAN+rVV10": {"geometry": {"about": "A bond here is a distance within 0.4 Å of the sum of two covalent radii, or 0.3 Å with H.", "binding": "It is bonded to 1 O and 1 Si of the surface. Within the slab 1 Si–O bond opened.", "bonds_to_the_surface": {"adsorbate S to surface Si (which had bonds to 4 O)": {"ang": [2.11], "bond_index_ICOBI": [0.92]}, "adsorbate S to surface O (which had bonds to 2 Si)": {"ang": [1.67], "bond_index_ICOBI": [0.85]}}, "height_of_its_lowest_S_over_the_outermost_O_ang": -0.09, "largest_move_in_the_slab_but_for_H_ang": {"O": 1.03}, "shortest_distance_to_its_periodic_images_ang": 12.86}, "parts_of_the_energy_eV": {"straining_the_slab": 4.96, "joining_the_two_in_those_shapes": -5.77}, "rVV10's_term_within_the_whole_eV": -0.17, "bader_charges_e": {"net_on_the_adsorbate's_atoms": -0.15, "at_its_closest_bonds_before_and_after": {"surface Si (which had bonds to 4 O)": [3.35, 3.22], "surface O (which had bonds to 2 Si)": [-1.68, -1.41]}}, "shift_of_the_vacuum_level_on_adsorption_eV": 0.03, "moments_muB": {"free_adsorbate": 2.0, "clean_slab": 0.0, "slab_with_the_adsorbate": 0.0, "of_which_on_the_adsorbate_by_hirshfeld": 0.0}, "vibrations": {"about": "Harmonic and unscaled. The slab is fixed but for atoms bonded to the adsorbate (unless 6.5 or more times as heavy as their partner), so some modes are partly the slab's. The zero-point change is with all of it fixed. The adsorbed list has only modes with over 12% of their kinetic energy on the adsorbate. Modes against the surface are rough, and those under 100 cm⁻¹ aren't listed.", "rougher_modes_mostly_of_the_slab's_atom_that_also_stretch_the_bond": [{"per_cm": 947, "largest_share_of_one_S–O_bond's_stretching": 0.79, "share_of_kinetic_energy_on_the_adsorbate": 0.12}], "change_of_zero_point_energy_on_adsorption_eV": 0.06}, "structure": {"about": "In Å, from the slab's nearest atom, with z along the outward normal.", "cell_ang": [[12.857, 0.0, 0.0], [-2.052, 12.692, 0.0], [0.0, 0.0, 25.0]], "adsorbate": ["S -0.18 -1.28 1.06"], "nearest_atoms_of_the_slab": ["O 0.00 0.00 0.00", "Si -1.71 -2.26 -0.01", "O -2.37 -3.29 1.07", "Si 1.12 0.26 -1.16", "O -2.80 -1.16 -0.49", "O -1.23 -3.03 -1.35", "O 2.51 -0.47 -0.80", "O 0.99 -4.11 -0.56", "H -2.08 -4.22 1.06", "O 0.56 -0.21 -2.60"]}}, "orbital_levels_from_the_vacuum_eV": {"about": "A thin slab's edges differ from a thick crystal's, and may be those of either face. An empty level within 1.2 eV of the vacuum is left out.", "r²SCAN+rVV10": {"clean_slab_over_the_whole_zone": {"highest_filled": -8.31, "lowest_empty": -1.59}, "free_adsorbate": {"highest_filled": -6.37, "lowest_empty": -5.07}, "with_the_adsorbate_on_the_mesh": {"highest_filled": -6.32, "lowest_empty": -2.35, "shares_of_those_on_the_adsorbate": [0.71, 0.54]}}, "HSE06": {"clean_slab_over_the_whole_zone": {"highest_filled": -9.17, "lowest_empty": -1.4}, "free_adsorbate": {"highest_filled": -7.0, "lowest_empty": -4.73}, "with_the_adsorbate_on_the_mesh": {"highest_filled": -6.98, "lowest_empty": -1.87, "shares_of_those_on_the_adsorbate": [0.72, 0.52]}}}, "runs_below": "They are those on the slab with its adsorbate, and any that ran out of memory. The references' had like inputs, and are left out with their warnings. The first steps were stopped after six on purpose, which the DFT code can call a failure.", "run_times": ["search for poses with the learned potential PET-MAD-S 1.6.0 and D3 (113 atoms): 622 s on 16 vCPUs (AMD EPYC).", "r²SCAN+rVV10 first steps from several poses in the DFT code, 6 runs (113 atoms): 209 to 367 s each on 8 vCPUs (AMD EPYC).", "r²SCAN+rVV10 relaxation, 2 runs (113 atoms): 100 to 109 s each on 8 vCPUs (AMD EPYC).", "relaxations with a learned potential, and not DFT (113 atoms): 8 s on one shared H100.", "r²SCAN+rVV10 forces at displaced structures, for vibrations, in the DFT code, 2 runs (113 atoms): 439 to 1,127 s each on 8 vCPUs (AMD EPYC, Intel Xeon).", "r²SCAN+rVV10 single point, 2 runs (113 atoms): 89 to 169 s each on 8 vCPUs (AMD EPYC).", "rev-vdW-DF2 and RPBE single points, 2 runs (113 atoms): 43 to 45 s each on 8 vCPUs (AMD EPYC).", "HSE06 single point, 2 runs (113 atoms): 17 to 18 s each on one H200.", "ωB97M-V single point, 2 runs (113 atoms): 23 to 25 s each on one H200."]}